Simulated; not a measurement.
{"formula": "Rb2AcScS4", "space_group": "P2/m", "property": "band gap", "method": {"name": "HSE06, without phonons or spin–orbit coupling, but for the values that name the coupling", "program": "dft", "known_error": "In our tests on 150 semiconductors to which it gave 1 to 4 eV, HSE06 missed the measured gap by 0.3 eV on average, and was up to about 1 eV too narrow in ionic ones."}, "notes": ["The change that spin–orbit coupling makes to the gap is from HSE06 made self-consistent with it."], "structure": {"cell": {"a": 7.196, "b": 4.141, "c": 7.971, "beta": 107.31}, "sites": [["Rb", "1a", 0, 0, 0], ["Rb", "1e", 0.5, 0.5, 0], ["Sc", "1f", 0, 0.5, 0.5], ["Ac", "1g", 0.5, 0, 0.5], ["S", "2m", 0.2046, 0, 0.6888], ["S", "2n", 0.2343, 0.5, 0.3006]], "relaxed_in": "r²SCAN+rVV10", "starting_structure": "a calculated one from the Alexandria database"}, "values": {"band_gap_eV": 3.02, "gap_type": "direct", "valence_top_at": "Γ", "conduction_bottom_at": "Γ", "least_direct_gap_eV": 3.02, "band_gap_with_spin_orbit_eV": 2.97, "least_direct_gap_with_spin_orbit_eV": 2.97}, "ground_state": {"method": "r²SCAN+rVV10", "program": "dft", "energy_above_hull_meV_per_atom": 70, "band_gap_eV": 2.33, "band_gap_with_spin_orbit_eV": 2.29, "magnetic_order": "none"}, "run_times": {"this_property": ["HSE06 single point with band energies (8 atoms, 50 k-points, bands at 7 k-points): 32 s on 16 vCPUs (Intel Xeon).", "HSE06 single point (8 atoms, 16 k-points): 14 s on 16 vCPUs (Intel Xeon).", "HSE06+SOC single point (8 atoms, 16 k-points): 3.6 min on 16 vCPUs (Intel Xeon).", "Together these used 70 vCPU-minutes."]}}